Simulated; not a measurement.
{"formula": "Bi2SbTe3", "space_group": "P-3m1", "property": "relaxed structure and formation energy", "method": {"name": "r²SCAN+rVV10", "program": "dft", "known_error": "On layered crystals in our tests, it missed measured formation enthalpies by 0.08 eV per atom and volumes by 1.9% on average. Its competing phases and elements may have used any of our builds. Put on one zero, their energies agreed within 0.13 meV per atom in nine of ten, but about one magnetic run in fifty ended in another state."}, "notes": ["The hull is built from a list of measured and predicted phases of these elements, in the same method. Most of those were relaxed by a learned potential and then loosely by DFT, which in a few left the potential's cell as it was.", "Without spin–orbit coupling, which lowers free atoms of Tl, Pb, Bi and Po, the cohesive energy is too high.", "A label such as Bi1 counts that element's sites, in the structure's order.", "The formation energy is relative to rhombohedral Bi, rhombohedral Sb and trigonal Te.", "Our list of phases has no other structure of this formula, so none was compared."], "caution": "Some of these results are doubtful; see the notes after them.", "structure": {"cell": {"a": 4.382, "c": 24.654}, "sites": [["Bi", "2c", 0, 0, 0.1299], ["Bi", "2d", "1/3", "2/3", 0.2955], ["Sb", "2d", "1/3", "2/3", 0.5304], ["Te", "2c", 0, 0, 0.3656], ["Te", "2d", "1/3", "2/3", 0.0603], ["Te", "2d", "1/3", "2/3", 0.7871]], "relaxed_in": "r²SCAN+rVV10", "before_relaxation": {"source": "a calculated one from the Open Quantum Materials Database", "space_group": "P-3m1", "cell": {"a": 4.452, "c": 24.474}, "sites": [["Bi", "2c", 0, 0, 0.1269], ["Bi", "2d", "1/3", "2/3", 0.2932], ["Sb", "2d", "1/3", "2/3", 0.5304], ["Te", "2c", 0, 0, 0.3647], ["Te", "2d", "1/3", "2/3", 0.0562], ["Te", "2d", "1/3", "2/3", 0.7897]]}}, "values": {"formation_energy_eV_per_atom": -0.216, "energy_above_hull_meV_per_atom": 7, "cohesive_energy_eV_per_atom": 2.78, "band_gap_eV": 0.0, "states_at_fermi_level_per_eV_per_atom": 0.016, "unenhanced_sommerfeld_coefficient_mJ_per_K2_per_mol_of_atoms": 0.04, "density_g_per_cm3": 7.47, "volume_Å3_per_atom": 34.17, "magnetic_order": "none", "formation_energy_with_spin_orbit_eV_per_atom": -0.158, "band_gap_with_spin_orbit_eV": 0.0, "states_at_fermi_level_with_spin_orbit_per_eV_per_atom": null, "dimensions_of_bonding": 2, "is_polar": false, "nearest_neighbours_Å": {"Sb–Sb": 2.94, "Bi–Te": 3.06}, "neighbours": {"Bi1": "6 Te (3 at 3.06 and 3 at 3.25 Å) [BiTe₆ octahedron, angles 85 to 92°]", "Bi2": "6 Te (3 at 3.06 and 3 at 3.25 Å) [BiTe₆ octahedron, angles 85 to 92°]", "Sb": "3 Sb at 2.94 Å and 3 Te at 3.60 Å", "Te1": "3 Bi at 3.06 Å and 3 Sb at 3.60 Å", "Te2": "3 Bi at 3.06 Å", "Te3": "6 Bi at 3.25 Å"}, "lowest_mixture_of_other_formulas": [{"formula": "Bi2Te3", "space_group": "R-3m", "share_of_atoms": 0.833, "formation_energy_eV_per_atom": -0.268, "structure_is_from": "the Materials Project"}, {"formula": "Sb", "share_of_atoms": 0.167}], "energy_above_that_mixture_meV_per_atom": 7}, "notes_on_the_results": {"notes": ["DFT reaches this structure both by itself and after a learned potential has taken the relaxation's first steps. No distortion of lower symmetry was looked for, except any that an order of spins or orbitals brings, so the crystal may be unstable against one.", "The values with spin–orbit coupling rest on a further run, with no atom moved. All the others leave it out. In our tests on four compounds of Pb, formation energies lay 0.12 eV per atom below measured enthalpies on average without the coupling, and 0.03 below with it. The states vary steeply with energy near the Fermi level, so their average can be far from the density at that level itself.", "The states at the Fermi level are averaged over about 0.1 eV. The mesh of k-points doesn't resolve so few, so they and the Sommerfeld coefficient are only rough.", "Through its 6 Te, Bi1 shares edges with 9 Bi, and corners with 3 Bi (Bi–Te–Bi 180°). Through its 6 Te, Bi2 shares edges with 9 Bi and 3 Sb, and corners with 3 Bi (Bi–Te–Bi 180°) and 3 Sb. Through its 3 Te, Sb shares edges with 3 Bi, and corners with 3 Bi and 6 Sb (Sb–Te–Sb 75°).", "The strongest bonds, judged by their lengths, form layers, and the shortest contact between those is Sb–Te at 3.60 Å.", "The relaxed crystal is itself among the listed phases, one from OQMD.", "No moments survive from a start with parallel spins.", "Any gap is under 0.05 eV, as the valence and conduction bands touch or nearly do.", "With spin–orbit coupling it has no gap, as the valence and conduction bands overlap by at least 0.13 eV. Without it there is none, as they touch.", "Its bands, in r²SCAN+rVV10, touch or overlap only slightly, and that functional can close a real gap."]}, "run_times": {"relaxation_and_ground_state": ["The learned potential PET-MAD, first guess at the structure, which DFT may not use (12 atoms): 14 s on 4 vCPUs (AMD EPYC).", "r²SCAN+rVV10 single point, 4 runs (12 atoms): from 6 s (36 k-points, light settings) to 14 s (25 k-points, spin-polarised) on 4 vCPUs (AMD EPYC), summing to 44 s.", "r²SCAN+rVV10 relaxation, 3 runs (12 atoms): from 8 s (144 k-points, 2 steps) to 15 s (98 k-points, 7 steps) on 16 vCPUs (AMD EPYC), summing to 33 s.", "r²SCAN+rVV10 relaxation, 2 runs (12 atoms, 5 steps): 14 s (25 k-points) and 14 s (27 k-points) on 4 vCPUs (AMD EPYC).", "r²SCAN+rVV10 single point with band energies, 4 runs (12 atoms, 98 k-points): from 7 s (bands at 14 k-points) to 25 s (bands at 231 k-points) on 16 vCPUs (AMD EPYC), summing to 51 s.", "r²SCAN+rVV10 single point with density of states (12 atoms, 98 k-points, 784-point k-mesh for the density of states): 18 s on 16 vCPUs (AMD EPYC).", "r²SCAN+rVV10+SOC single point with density of states (12 atoms, 98 k-points, 784-point k-mesh for the density of states): 42 s on 16 vCPUs (AMD EPYC).", "r²SCAN+rVV10+SOC single point with band energies (12 atoms, 98 k-points, bands at 11 k-points): 16 s on 16 vCPUs (AMD EPYC).", "Together these used 48 vCPU-minutes."]}}